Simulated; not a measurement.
{"formula": "CaPt3O4", "space_group": "Pm-3n", "property": "Bader charges", "method": {"name": "r²SCAN, with Bader's analysis of the density", "program": "our DFT code", "known_error": "In our tests on over 100 crystals, our DFT code's and VASP's mean charges of an element differed by 0.01 e in the median, and by about 0.3 e at most, in perchlorates, where our DFT code's match a calculation with all the electrons."}, "notes": ["A Bader charge is not an oxidation state: in a salt it's usually smaller, and in an alloy it also counts how the atoms share the space.", "Our own script averages the atoms' charges, and gives any maximum of the density on a bond between two like atoms of a non-metal or metalloid to those atoms.", "Electrons between the atoms, as in an electride, count as an atom's unless the density has a maximum there.", "The values leave out spin–orbit coupling."], "caution": "The crystal's structure or ground state is in some doubt; see the notes after the results.", "values": {"mean_charges_e": {"Ca": 1.6, "Pt": 0.82, "O": -1.01}, "mean_basin_volumes_Å3": {"Ca": 11.0, "Pt": 16.0, "O": 9.7}}, "structure": {"cell": {"a": 5.803}, "sites": [["Ca", "2a", 0, 0, 0], ["Pt", "6c", 0.25, 0, 0.5], ["O", "8e", 0.25, 0.25, 0.25]], "relaxed_in": "r²SCAN", "starting_structure": "a calculated one from the Materials Project"}, "ground_state": {"method": "r²SCAN", "program": "our DFT code", "energy_above_hull_meV_per_atom": 27, "magnetic_order": "none"}, "notes_on_the_results": {"notes": ["The remaining notes are on the crystal's structure and ground state.", "The ground state's bands, in r²SCAN, touch or overlap only slightly, and that functional can close a real gap."]}, "run_times": {"this_property": ["Our DFT code, r²SCAN single point with Bader charges (16 atoms, 500 k-points): 16 s on 4 vCPUs (AMD EPYC)."]}}